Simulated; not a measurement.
{"formula": "MgC2S2O6F6", "space_group": "R-3", "property": "relaxed structure and formation energy", "method": {"name": "r²SCAN+rVV10", "program": "dft", "known_error": "On layered crystals in our tests, it missed measured formation enthalpies by 0.08 eV per atom and volumes by 1.9% on average; but in 131 F-rich crystals, r²SCAN+rVV10, mostly without a U, made every volume smaller than the measured one, by 6% on average. Its competing phases and elements may have used any of our builds. Put on one zero, their energies agreed within 0.13 meV per atom in nine of ten, but about one magnetic run in fifty ended in another state."}, "notes": ["The hull is built from a list of measured and predicted phases of these elements, in the same method. Most of those were relaxed by a learned potential and then loosely by DFT, which in a few left the potential's cell as it was.", "Our list of phases has no other structure of this formula, so none was compared.", "The gap in r²SCAN+rVV10 is typically 20 to 30% too narrow, by our tests."], "values": {"formation_energy_eV_per_atom": -1.805, "energy_above_hull_meV_per_atom": 144, "cohesive_energy_eV_per_atom": 4.5, "band_gap_eV": 7.69, "gap_is_direct": false, "least_direct_gap_eV": 7.79, "density_g_per_cm3": 2.5, "volume_Å3_per_atom": 12.62, "magnetic_order": "none", "dimensions_of_bonding": 2, "is_polar": false, "nearest_neighbours_Å": {"C–F": 1.33, "S–O": 1.45, "Mg–O": 2.05}, "neighbours": {"Mg": "6 O at 2.05 Å [MgO₆ octahedron]", "C": "3 F at 1.33 Å and 1 S at 1.84 Å", "S": "3 O at 1.45 Å and 1 C at 1.84 Å", "O": "1 S at 1.45 Å and 1 Mg at 2.05 Å", "F": "1 C at 1.33 Å"}, "lowest_mixture_of_other_formulas": [{"formula": "SOF2", "space_group": "P2_1/c", "share_of_atoms": 0.471, "formation_energy_eV_per_atom": -1.651, "structure_is_from": "the Materials Project"}, {"formula": "CO2", "space_group": "Pa-3", "share_of_atoms": 0.353, "formation_energy_eV_per_atom": -1.384, "structure_is_from": "the Materials Project"}, {"formula": "MgF2", "space_group": "P4_2/mnm", "share_of_atoms": 0.176, "formation_energy_eV_per_atom": -3.872, "structure_is_from": "the Materials Project"}], "energy_above_that_mixture_meV_per_atom": 144}, "structure": {"cell": {"a": 4.942, "c": 30.427}, "sites": [["Mg", "3a", 0, 0, 0], ["C", "6c", 0, 0, 0.2211], ["S", "6c", 0, 0, 0.2817], ["O", "18f", 0.0301, 0.4039, 0.3734], ["F", "18f", 0.0294, 0.2671, 0.2066]], "relaxed_in": "r²SCAN+rVV10", "before_relaxation": {"source": "a calculated one from the Materials Cloud three-dimensional crystals database, as copied in the data set Massive Atomic Diversity", "space_group": "R-3", "cell": {"a": 5.138, "c": 31.948}, "sites": [["Mg", "3a", 0, 0, 0], ["C", "6c", 0, 0, 0.2265], ["S", "6c", 0, 0, 0.2846], ["O", "18f", 0.0301, 0.4302, 0.3711], ["F", "18f", 0.045, 0.265, 0.2125]]}}, "notes_on_the_results": {"notes": ["DFT reaches this structure both by itself and after a learned potential has taken the relaxation's first steps. No distortion of lower symmetry was looked for, except any that an order of spins or orbitals brings, so the crystal may be unstable against one.", "Through its 6 O, Mg shares corners with 6 S. Through its 3 F, C shares no corner. Through its 3 O, S shares corners with 3 Mg.", "The strongest bonds, judged by their lengths, form layers, and the shortest contact between those is F–F at 2.95 Å.", "The formation energy is relative to hcp Mg, graphite, orthorhombic S₈, O₂ molecules and F₂ molecules.", "No moments survive from a start with parallel spins.", "The band gap is indirect, from the zone-boundary point k = (0, 0.5, 1) to Γ. The least direct gap lies at Γ. Here k is in the reciprocal axes of the conventional cell."]}, "run_times": {"relaxation_and_ground_state": ["r²SCAN+rVV10 single point, 2 runs (17 atoms, 49 k-points, spin-polarised): 10 s each on 4 vCPUs (AMD EPYC).", "r²SCAN+rVV10 relaxation, 4 runs (17 atoms): from 6 s (32 k-points, 5 steps) to 10 s (49 k-points, 10 steps) on 16 vCPUs (AMD EPYC), summing to 33 s.", "r²SCAN+rVV10 single point with band energies (17 atoms, 49 k-points, bands at 69 k-points): 7 s on 16 vCPUs (AMD EPYC).", "r²SCAN+rVV10 single point with band energies (17 atoms, 49 k-points, bands at 10 k-points): 8 s on 4 vCPUs (AMD EPYC).", "Together these used 13 vCPU-minutes."]}}